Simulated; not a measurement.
{"formula": "Cs2RaZn3F12", "space_group": "R-3m", "property": "orbital make-up of the electronic states", "method": {"name": "r²SCAN, with Löwdin's projections of the states", "program": "our DFT code", "known_error": "In our tests on 61 crystals, our DFT code and VASP agreed within 0.05 eV on a centre and 1 point on a share nine times in ten, but another choice of orbitals often changes a share by 10 to 60% of itself, and typically moves a centre by 0.1 eV, or by 0.3 for an early metal's d and 0.7 for a metal's p."}, "notes": ["Our DFT code projects the states on free atoms' orbitals, made orthogonal by Löwdin's method, and our own script averages over energy, so counts and shares are approximate.", "A shell's centre is the mean energy of the middle 80% of its filled states, over all its element's atoms, and its marks are the means around their 10% and 90% points. Its count includes its share of the bonds, so a formally empty shell has one too.", "What a shell has below the lowest energy that is counted, as in the 2s bands of N, O and F, is left out, so its count can be short.", "In our tests against measurement (in arXiv:1505.05245 and arXiv:2007.11150), r²SCAN put the d states of Zn and Cd 1.6 to 3.2 eV too high.", "Energies are from the Fermi level, and states are counted down to −12 eV, or −17 for Cs 5p and Zn 3d. A shell may have gaps between its marks, so its centre is a mean and needn't be a level. Weight in a distant band can pull a mark far out, and the centre too.", "Densities of states are of both spins, and are converged to about 5%, except beside narrow peaks and in dips. Those at the Fermi level are averaged over about 0.1 eV, so beside a steep edge they take in its tail.", "The empty d shell of Cs isn't projected on, though those of Ca, Sr and Ba are. So the other atoms' figures take in part of that weight, and can read up to about a fifth higher than they would beside one of those three.", "The rest of the states lies in shells that aren't named, such as most elements' outer s, or in no orbital, as between the atoms. Most metals' empty p shells aren't projected on, so their neighbours' counts and shares take in part of that weight.", "The empty d shell of Ra is projected on for the shares, and not for the counts.", "The d shell of Ra is wide enough to take in part of the neighbours' states, so its weight at the Fermi level can be too high.", "These states are calculated without spin–orbit coupling, which would split Cs 5p.", "The remaining notes are on the crystal's structure and ground state.", "Nearly all the compounds of Ra from which the hull is built are copies of like elements' compounds, so a missing competing phase is likelier than usual.", "Without a U, r²SCAN can turn an insulating oxide or halide with moments into a metal.", "r²SCAN can give a metal moments that are too large, or that the real one lacks, and can choose the wrong order."], "caution": "The crystal's structure or ground state is in some doubt; see the notes after the results.", "structure": {"cell": {"a": 7.608, "c": 17.886}, "sites": [["Cs", "6c", 0, 0, 0.3933], ["Ra", "3a", 0, 0, 0], ["Zn", "9d", 0.5, 0, 0.5], ["F", "18h", 0.1243, 0.8757, 0.1467], ["F", "18h", 0.1434, 0.8566, 0.7302]], "relaxed_in": "r²SCAN", "starting_structure": "a guess, made by putting other elements into another crystal's structure, with its cell estimated from like compounds, by learned potentials and a fit to DFT's volumes"}, "values": {"filled_shells": {"Cs 5p": {"electrons_per_atom": 6.0, "centre_eV": -5.04, "lower_mark_eV": -5.6, "upper_mark_eV": -3.8}, "Zn 3d": {"electrons_per_atom": 9.7, "centre_eV": -4.36, "lower_mark_eV": -5.5, "upper_mark_eV": -1.6}, "F 2p": {"electrons_per_atom": 5.7, "centre_eV": -2.12, "lower_mark_eV": -4.8, "upper_mark_eV": -1.0}}, "states_at_the_fermi_level_per_eV_per_atom": 0.22, "mean_states_per_eV_per_atom_in_ranges_from_the_fermi_level": {"−1.5 to 0 eV": 0.98, "−0.3 to 0 eV": 0.19, "0 to 0.3 eV": 0.37, "0 to 1.5 eV": 0.074}, "shares_at_the_fermi_level_percent": {"F 2p": 69, "Zn 3d": 29, "the rest": 2}, "states_at_the_fermi_level_per_eV_per_atom_of_its_element": {"Ra 6d": 0.008, "Zn 3d": 0.38, "F 2p": 0.23}}, "ground_state": {"method": "r²SCAN", "program": "our DFT code", "energy_above_hull_meV_per_atom": 11, "magnetic_order": "ferromagnetic", "kind_of_order_is_decided_in_this_method": false}, "notes_on_the_results": {"notes": ["Within 1.5 eV of the Fermi level the density of states, per eV and atom and averaged over about 0.1 eV, is highest (2.27) at −1.25 eV. It stays above half of that from −2.08 to −0.98 eV, which reaches beyond those 1.5 eV. Within 1.5 eV of the Fermi level it is lowest (0.000) at the upper end of that range.", "The remaining notes are on the crystal's structure and ground state.", "The magnetic order is undecided, since the lowest states are too close to rank with confidence.", "The ground state's Fermi level lies about 0.3 eV below a gap of about 6.0 eV, with 2 holes between them for every 18 atoms."]}, "run_times": {"this_property": ["Our DFT code, r²SCAN single point with density of states, 2 runs (18 atoms, 6×6×6 k-mesh, 11×11×11 k-mesh for the density of states, spin-polarised): 43 to 47 s each on 16 vCPUs (AMD EPYC).", "Of these, the runs added for the analysis of the shells (methods run: r²SCAN) used 13 vCPU-minutes.", "Of these, the runs added for the analysis of the Fermi level (methods run: r²SCAN) used 11 vCPU-minutes.", "A calculation may also rest on runs that weren't added for it."]}}